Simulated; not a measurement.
{"formula": "MnC5O5I", "space_group": "Cmcm", "property": "effective masses", "method": {"name": "r²SCAN+U+rVV10 without spin–orbit coupling or phonons, as the bare bands' conductivity masses, averaged over each edge's carriers at 300 K", "program": "The DFT code and BoltzTraP2 26.3.1", "known_error": "We have no test on crystals of molecules or on bands as narrow as its holes', whose masses depend strongly on the functional and the U, and whose real carriers often hop as small polarons."}, "notes": ["A carrier's mass is the harmonic mean over directions.", "The distance to the next band is the least at one k-point, among the states within 0.1 eV of the edge.", "Spin–orbit coupling on its heavy atoms can change the masses markedly.", "Coordinates of k are in the reciprocal axes of the conventional cell.", "The remaining notes are on the crystal's structure and ground state.", "In our tests on oxides, the gap in r²SCAN with a U missed measured ones by 0.5 eV on average, and was about as often too wide as too narrow.", "With spin–orbit coupling a gap in r²SCAN+U+rVV10 is usually too narrow, so it needn't be nearer the real one than the gap without."], "structure": {"cell": {"a": 7.407, "b": 10.693, "c": 10.333}, "sites": [["Mn", "4c", 0, 0.1483, 0.25], ["C", "4c", 0, 0.3184, 0.25], ["C", "16h", 0.181, 0.1362, 0.1252], ["O", "4c", 0, 0.4251, 0.25], ["O", "16h", 0.2053, 0.3746, 0.5523], ["I", "4c", 0, 0.8933, 0.25]], "relaxed_in": "r²SCAN+U+rVV10 (U = 1.7 eV on Mn)", "starting_structure": "a measured one from the Crystallography Open Database"}, "values": {"electron_mass_mₑ": 2.6, "electron_masses_by_direction_mₑ": {"along a": 2.1, "along c": 2.5, "along b": 3.7}, "electron_density_of_states_mass_mₑ": 2.4, "effective_density_of_conduction_states_at_300_K_per_cm3": 9.3e+19, "conduction_bottom_at": "zone-boundary point k = (0, 1, 0)", "distance_to_the_next_conduction_band_eV": 0.11, "hole_mass_mₑ": 10, "hole_masses_by_direction_mₑ": {"along a": 5.1, "along b": 12, "along c": 48}, "hole_density_of_states_mass_mₑ": 9.5, "effective_density_of_valence_states_at_300_K_per_cm3": 7.4e+20, "valence_top_at": "Γ", "distance_to_the_next_valence_band_eV": 0.0}, "ground_state": {"method": "r²SCAN+U+rVV10", "program": "dft", "energy_above_hull_meV_per_atom": 478, "magnetic_order": "none"}, "notes_on_the_results": {"notes": ["The remaining notes are on the crystal's structure and ground state.", "Its volume ends 6% smaller than in the measured structure from which it began. The calculation leaves out thermal and zero-point expansion."]}, "run_times": {"this_property": ["r²SCAN+U+rVV10 single point with band energies, 5 runs (24 atoms, 96 k-points): from 7 s (bands at 45 k-points) to 86 s (bands at 320 k-points) on 16 vCPUs, summing to 3.2 min.", "BoltzTraP2, band interpolation and Boltzmann transport (24 atoms, 6 bands, 194 irreducible k-points): 4 s on 4 vCPUs (AMD EPYC).", "Together these used 51 vCPU-minutes."]}}